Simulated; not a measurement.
{"formula": "MnIn2SnO6", "space_group": "R-3", "property": "band gap", "method": {"name": "HSE06, without phonons or spin–orbit coupling, but for the values that name the coupling", "program": "dft", "known_error": "In our tests on eight chalcogenides of divalent manganese, HSE06 missed the measured gap by 0.3 eV on average, and was about 1 eV too narrow in the one oxide."}, "notes": ["Whether the gap is direct is judged in the zone of the magnetic cell, which is twice as large as the crystal's primitive cell and folds its bands.", "That is with the moments along c, and is only an estimate, since a magnet's band edges may be other states in the two methods.", "The remaining notes are on the crystal's structure and ground state.", "r²SCAN+U can choose the wrong magnetic order, or give one to a crystal that really has none."], "structure": {"cell": {"a": 5.496, "c": 14.967}, "sites": [["Mn", "3a", 0, 0, 0], ["In", "6c", 0, 0, 0.2014], ["Sn", "3b", 0, 0, 0.5], ["O", "18f", 0.0109, 0.3753, 0.7613]], "relaxed_in": "r²SCAN+U (U = 1.7 eV on Mn)", "starting_structure": "a calculated one from the Open Quantum Materials Database"}, "values": {"band_gap_eV": 1.79, "gap_type": "indirect", "least_direct_gap_eV": 1.82, "band_gap_with_spin_orbit_eV": 1.79, "sizes_of_the_largest_moments_within_atomic_spheres_μB": {"Mn": 4.3}}, "ground_state": {"method": "r²SCAN+U", "program": "dft", "energy_above_hull_meV_per_atom": 89, "band_gap_eV": 0.9, "band_gap_with_spin_orbit_eV": 0.9, "magnetic_order": "antiferromagnetic"}, "notes_on_the_results": {"notes": ["Spin–orbit coupling doesn't change the gap in r²SCAN+U on this structure, and so is taken not to change HSE06's."]}, "run_times": {"this_property": ["HSE06 single point (20 atoms, 32 k-points, spin-polarised): 21 s on 16 vCPUs (AMD EPYC)."]}}